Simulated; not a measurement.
{"material": "amorphous Si₇₅Zr₁₈Al₇ oxynitride with 50% N", "family": "silicate glasses and oxynitrides", "design": {"base": "Si", "second": "Zr", "second_percent": 18, "third": "Al", "third_percent": 7, "fourth": null, "fourth_percent": 0, "nitrogen": 50}, "nominal_atomic_percent": {"Al": 2.72, "N": 30.56, "O": 30.56, "Si": 29.16, "Zr": 7.0}, "method": "The learned potential PET-MAD-S 1.6 cooled 6 melts of about 100 atoms (starting temperature 3500 to 4200 K) at 77 to 91 K/ps, with its pressure corrected to DFT's, to 45% of their starting temperature, and then to 300 K in a few ps. r²SCAN+rVV10 then relaxed each glass's atoms and volume at 0 K. Springs kept the hot anions from pairing. So fast a quench leaves more disorder than a real glass has, and the composition may really crystallise or unmix. VASP then calculated the cells in r²SCAN+rVV10 at one k-point, without spin. A cell counts as relaxed if no force is over 0.15 eV/Å. A learned potential proposes how the ions follow a strain or a field, and directions in which it slides are pinned. That can leave one cell's modulus a fifth too high. The moduli are Voigt's averages, an upper bound. Neighbours are counted within 1.32 times the cation's usual distance to its three nearest anions, and their means are over the cations. The mean bond length averages each kind of bond's median. The formation energy is from the elements' crystals and molecules, whose runs had their own cutoff and k-meshes, with no correction. The electrons' responses are plain r²SCAN's. The spectrum is of independent electrons on a finer mesh, with the empty bands raised by HSE06's shift. Tauc's line is fitted where α is 30,000 to 200,000 per cm, and no gap is given where it ends well below the cells' lowest transitions. The index is at 633 nm, from ε∞ in a finite field, with that spectrum's dispersion.", "check_against_measurements": {"summary": "Against measurements on dense films and bulk glasses of oxides and oxynitrides, this method's mean error, and its root-mean-square error in a change, were: density 1% low and 5% (45 cases); Young's modulus 18% low and 21% (29 cases); index 1% high and 3% (34 cases); dielectric constant κ 3% low and 37% (76 cases); Tauc gap 13% low and 23% (31 cases, and 1 with no value). Over amorphous materials of all sorts, they were 1% high and 2% for 50 bond lengths, and 1% high and 13% for 53 coordination numbers. No formation energy or thermal conductivity was compared.", "properties": {"density": {"bar": "met", "least_change_taken_as_resolved": "12%"}, "Young's modulus": {"bar": "missed, with an error in a change of 21% (23% among films), against a bar of 11% and 64% for predicting no change", "least_change_taken_as_resolved": "26%"}, "refractive index": {"bar": "missed, with an error in a change of 4.1% among films, against a bar of 3.5% and 19% for predicting no change", "least_change_taken_as_resolved": "7%"}, "dielectric constant κ": {"bar": "missed, with an error in a change of 37% (45% among films), against a bar of 15% and 90% for predicting no change", "least_change_taken_as_resolved": "45%"}, "Tauc gap": {"bar": "missed, with an error in a change of 23%, against a bar of 9% and 39% for predicting no change", "least_change_taken_as_resolved": "26%"}, "mean bond length": {"bar": "missed, with an error in a change of 2.7% among films, against a bar of 2% and 22% for predicting no change", "least_change_taken_as_resolved": "4%"}, "mean coordination number": {"bar": "missed, with an error in a change of 13% (15% among films), against a bar of 10% and 69% for predicting no change", "least_change_taken_as_resolved": "17%"}}}, "density_g_per_cm3": {"mean": 3.411, "standard_error": 0.016, "cells": 6}, "youngs_modulus_gpa": {"mean": 159.839, "standard_error": 3.761, "cells": 6}, "refractive_index": {"mean": 1.95, "standard_error": 0.005, "cells": 4}, "static_dielectric_constant": {"mean": 9.821, "standard_error": 0.505, "cells": 4}, "tauc_gap_ev": {"mean": 3.678, "standard_error": 0.068, "cells": 4}, "mean_coordination": {"mean": 4.359, "standard_error": 0.024, "cells": 6}, "mean_bond_length_angstrom": {"mean": 1.823, "standard_error": 0.004, "cells": 6}, "formation_energy_ev_per_atom": {"mean": -2.074, "standard_error": 0.009, "cells": 6}, "reuss_lower_bound_on_youngs_modulus_gpa": 151.787, "neighbours": {"Al": {"N": {"number": 2.5, "median_distance_angstrom": 1.903}, "O": {"number": 1.75, "median_distance_angstrom": 1.81}}, "N": {"Al": {"number": 0.217, "median_distance_angstrom": 1.903}, "Si": {"number": 2.261, "median_distance_angstrom": 1.728}, "Zr": {"number": 0.701, "median_distance_angstrom": 2.21}}, "O": {"Al": {"number": 0.152, "median_distance_angstrom": 1.81}, "Si": {"number": 1.565, "median_distance_angstrom": 1.64}, "Zr": {"number": 0.647, "median_distance_angstrom": 2.157}}, "Si": {"N": {"number": 2.364, "median_distance_angstrom": 1.728}, "O": {"number": 1.636, "median_distance_angstrom": 1.64}}, "Zr": {"N": {"number": 3.071, "median_distance_angstrom": 2.21}, "O": {"number": 2.833, "median_distance_angstrom": 2.157}}}, "spectrum": {"note": "Near and below the gap it includes the defect states that so fast a quench leaves.", "photon_energy_ev": [2.7, 3.2, 3.7, 4.2, 4.7, 5.2, 5.7, 6.2, 6.7], "epsilon_2": [0.0, 0.0, 0.045, 0.152, 0.484, 0.875, 1.344, 1.562, 1.873]}, "notes_on_the_results": {"remarks": ["HSE06's highest filled and lowest empty levels at Γ, which may be a defect's, lie 4.08, 3.66, 3.06, 3.98 eV apart in the cells. It puts the six levels on each side of the gap 0.99 eV further apart, on average, than r²SCAN does.", "Tauc's line is fitted to the cells' mean r²SCAN spectrum of independent electrons, raised by that much, where α is 30,000 to 200,000 cm⁻¹. α first reaches 10,000 cm⁻¹ at 4.10 eV and 100,000 cm⁻¹ at 5.20 eV.", "The cells' own indices are 1.952, 1.948, 1.964, 1.938, and those cells' mean density is 3.406 g/cm³."]}, "run_times": ["melt and quench on the learned potential PET-MAD-S 1.6 (with VASP's single points, to correct its pressure), 6 runs (98 to 103 atoms): 6,347 to 6,749 s each on 4 vCPUs (AMD EPYC).", "r²SCAN+rVV10 relaxation in VASP, 6 runs (98 to 103 atoms): 183 to 300 s each on 16 vCPUs (AMD EPYC, Intel Xeon).", "r²SCAN response to a field in VASP, 4 runs (98 to 103 atoms): 669 to 1,066 s each on 16 vCPUs (AMD EPYC, Intel Xeon).", "r²SCAN+rVV10 force constants in VASP, 4 runs (98 to 103 atoms): 310 to 477 s each on 16 vCPUs (AMD EPYC, Intel Xeon).", "r²SCAN+rVV10 elastic constants in VASP, 6 runs (98 to 103 atoms): 451 to 925 s each on 16 vCPUs (AMD EPYC, Intel Xeon).", "HSE06 levels in VASP, 4 runs (98 to 103 atoms): 91 to 115 s each on 16 vCPUs (AMD EPYC, Intel Xeon).", "r²SCAN optical spectrum in VASP, 4 runs (98 to 103 atoms): 283 to 577 s each on 16 vCPUs (Intel Xeon)."]}